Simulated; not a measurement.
{"film": "amorphous In–Ga–Zn oxide (In:Ga:Zn = 3:1:2)", "defect": "one added F", "series": "Added F atoms in amorphous In–Ga–Zn oxide (In:Ga:Zn = 3:1:2), from site to site", "method": "Plane-wave PAW DFT in our DFT code, at the one k-point (¼, ¼, ¼) and at the film's own fixed lattice. r²SCAN found the structures, with the middle of a smooth cutoff at 330 eV in the searches and then at 540 eV. HSE06, DD-PBE0 and HISS are single points at those structures, at 510 eV. DD-PBE0 has 1/ε∞ = 0.26 of exact exchange, by the film's calculated ε∞, and HISS is a double range-separated hybrid. An even number of electrons was relaxed without spin, and then tested for a lower magnetic state in r²SCAN, but not in the hybrids. \"HSE06, relaxed\" is no single point, but has each structure converged again in HSE06. At each charge DFT relaxed starting structures about the site. Where a first round of those gave a form of the wanted sort, with an even number of electrons, a learned potential proposed more. The lowest form of that sort was taken, which needn't be the lowest in the cell. Where hops were searched, it then settled, step by step, into any lower minimum that it reaches with its charge kept, either over less than 0.2 eV or, if that minimum is no hop away, by a way no higher than its lowest hop. The film wasn't annealed about it. Only the ion F⁻ was searched, between the film's atoms or in the place of an O that it pushes out. The first starts lay within about 3.5 Å of the chosen O, and were followed wherever they relaxed to. A formation energy has the Fermi level at the same method's conduction edge, counts F from ½F₂ at rest, and has Kumagai and Oba's correction for a charge's images. The edges are from a 2×2×2 mesh through Γ. Electrons that spread over more than a quarter of the atoms are the band's, and give no value. Atoms' charges and spins, lengths and harmonic wavenumbers are r²SCAN's, the last with all but the defect's own atoms held. A free energy adds the ideal gases, those atoms' modes and an O₂'s spin states, less the chosen O's three modes for each O of the film that those atoms include or replace, and no other change in the film's vibrations or edges. To see whether the glass itself had relaxed, each of r²SCAN's forms was undone and relaxed, which can miss a gain. A form one hop away wasn't, and may include one. It's the end of a hop that was recorded, and others may end lower. In, Ga and Zn count as bonded to O, F or N within 2.65, 2.35 and 2.5 Å, and to Cl within 0.35 more. Two anions are bonded within 2.1 Å, or 2.3 with Cl. A metal's count of O leaves out an added O₂. Its bond to O is broken or made if it passes that length by 0.15 Å on both sides. Coordinates are in Å from the middle of the defect's anions, or from the O that has most of a lone hole, as are a form's distances to the chosen site and to other forms. The film's change leaves out any atom that is added or taken out, with its bonds.", "film's_making": "The film is modelled by 7 cubic, periodic and stoichiometric cells of 168 atoms, with no surface and no hydrogen of their own. A learned potential cooled each from a melt, at 10 K/ps from 1,900 to 700 K, at no pressure. 1 more of this film's cells was dropped for beginning to crystallise. r²SCAN relaxed the cells to zero pressure, though a cube keeps a shear stress of about 1 GPa, and aged them: it put a vacancy (neutral, and +2) or a proton at each O, or a hydride beside each metal atom, relaxed, undid that and relaxed again, and kept any form that was over 0.04 eV lower with no O–O or metal–metal bond. A wider search can still find lower ones. A sputtered or ALD film isn't made so, and its structure may differ.", "known_errors": "At 30 sites of ten such defects in three compositions, r²SCAN's search was repeated with up to twice the starts and other random shakes. Of their 55 forms, 51 kept their energy within 0.05 eV. The other four differed by 0.3 to 0.5 eV (20 to 35% of r²SCAN's mean gap), two each way, so a search can miss a lower form. In cells four times as large, relaxed again in r²SCAN at the lower cutoff and with no new search, 55 formation energies moved by 0.13 eV, and 39 levels by 0.12 (root mean squares; both about 9% of that gap). Those of charged added O, of two holes and of two trapped electrons moved by up to 0.5. At the same structures, 16 r²SCAN levels differed in VASP by 0.04 eV, and 47 formation energies by 0.08 (root mean squares; 3 and 6% of that gap).", "lab_check": "No energy or level of this defect in an amorphous film was compared with a measurement, so those and their trends with composition are unchecked. In crystals, the enthalpies of making ZnF₂ and GaF₃ from their metals' oxides and F₂, with O₂ given off, were compared with measured ones, at 298 K and with r²SCAN's harmonic modes. HSE06's were 2.5% off (0.05 eV for each F; a root mean square), within our bar of 0.2 eV, r²SCAN's and DD-PBE0's 3%, and HISS's 6%. HSE06's gap of amorphous InGaZnO₄ is 21% under measured ones, and DD-PBE0's and HISS's are 8 to 9% over.", "cell": {"atoms": "In36 Ga12 Zn24 O96", "side_Å": 12.86, "film's_density_g/cm³": 6.19}, "site": "cell 6, site 90, an O that was chosen at random, apart from its cell's others", "cell's_gap_eV": {"r²SCAN": 1.11, "HSE06": 2.2, "DD-PBE0": 2.98, "HISS": 3.09, "HSE06, relaxed": 2.25}, "calculated_static_permittivity_in_the_correction": 13.9, "charges": [{"charge": "−1", "starting_structures": "45", "it_is": "a fluoride ion", "its_anions": [{"atom": "F", "its_metals_(and_how_many_O_each_has)": "Ga at 1.99 Å (4 O), In at 2.28 Å (5 O)", "Bader_charge_e": -0.8}], "from_the_chosen_site_Å": 3.06, "film's_change": {"furthest_move": "O by 0.23 Å"}, "atoms_within_3.5_Å_xyz": "F 0.00 0.00 0.00; Ga -1.80 0.52 -0.67; In -0.34 -2.24 0.25; O -2.21 -1.19 0.04; O -0.85 0.76 -2.30; O 1.45 -1.95 1.20; Zn 0.38 -0.76 -2.60; O -1.95 1.95 0.54; O -0.97 0.15 2.73; O 0.46 -2.51 -1.68; O 1.50 2.34 -1.39; Ga -1.11 1.94 2.16; In 0.76 -1.06 2.99", "its_own_atoms'_wavenumbers_cm⁻¹": [365, 299, 184], "formation_energy_eV": {"r²SCAN": -2.9, "HSE06": -2.84, "DD-PBE0": -3.2, "HISS": -3.44, "HSE06, relaxed": -2.87}, "of_which_the_images'_correction_in_r²SCAN_eV": 0.1, "to_add_for_a_free_energy_eV": {"against": "1 bar of F₂", "100 °C": 0.32, "250 °C": 0.45}}], "note_on_the_runs": "A run of rough relaxations has up to four, with the time of all and the steps of the longest.", "run_times": ["rough r²SCAN relaxations of a search, in our DFT code, 13 runs (168 to 169 atoms): 77 to 1,939 s each on 4 vCPUs (AMD EPYC, Intel Xeon).", "relaxations with a learned potential, and not DFT (169 atoms): 7 s on one shared H100.", "r²SCAN relaxation and single point, in our DFT code, 2 runs (168 to 169 atoms): 220 to 223 s each on 8 vCPUs (AMD EPYC, Intel Xeon).", "single points in HSE06, DD-PBE0, HISS, with the search for lower states, in our DFT code (169 atoms): 55 s on one H100.", "HSE06 relaxation and single point, in our DFT code (169 atoms): 29 s on one H100.", "r²SCAN force constants by finite differences, in our DFT code, 2 runs (168 to 169 atoms): 173 to 251 s each on 8 vCPUs (AMD EPYC).", "the molecule F₂ in each method, with its modes, in our DFT code (2 atoms): 148 s on 8 vCPUs (AMD EPYC).", "rough r²SCAN relaxations of a search, in our DFT code (168 atoms): 51 s on 8 vCPUs (AMD EPYC).", "single points in HSE06, DD-PBE0, HISS, with the search for lower states, in our DFT code (168 atoms): 40 s on one H200.", "HSE06 relaxation and single point, in our DFT code (168 atoms): 32 s on one H200.", "single points in r²SCAN, HSE06, DD-PBE0, HISS, with the search for lower states, in our DFT code (168 atoms): 137 s on one H200.", "single points in HSE06, with the search for lower states, in our DFT code (168 atoms): 41 s on one H200."]}